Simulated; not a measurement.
{"formula": "Ni5PdS8", "space_group": "F-43m", "property": "plasma frequency and Fermi velocity", "method": {"name": "r²SCAN", "program": "The DFT code and BoltzTraP2 26.3.1", "known_error": "In our tests on 28 metals, its plasma frequencies missed the measured ones by 13% in the median and were mostly too high, most of all in the magnets Fe and FeSn, at 1.7 and 2.6 times the measured."}, "notes": ["BoltzTraP2 interpolated the bands from 104 irreducible k-points. The sums over the Fermi surface are at 300 K, without spin–orbit coupling. The plasma frequency is Drude's, unscreened. All electrons are taken to have one mean free path λ, which isn't calculated. Correlations that make electrons heavier are left out.", "These are the figures of the magnetic order that is given, and can change much with that order.", "The remaining notes are on the crystal's structure and ground state.", "Without a U, r²SCAN can turn an insulating sulfide or selenide with moments into a metal, as r²SCAN did GaV₄S₈ in our tests, though most such metals had no gap in HSE06 either."], "caution": "The crystal's structure or ground state is in some doubt; see the notes after the results.", "structure": {"cell": {"a": 9.534}, "sites": [["Ni", "4a", 0, 0, 0], ["Ni", "16e", 0.6249, 0.6249, 0.6249], ["Pd", "4c", 0.25, 0.25, 0.25], ["S", "16e", 0.3889, 0.3889, 0.3889], ["S", "16e", 0.8665, 0.8665, 0.8665]], "relaxed_in": "r²SCAN", "starting_structure": "a calculated one from the Alexandria database"}, "values": {"plasma_frequency_eV": 2.86, "rms_fermi_velocity_1e5_m_per_s": 3.49, "resistivity_times_mean_free_path_1e-16_ohm_m2": 22.9, "spin_polarisation_of_current_percent": 57}, "ground_state": {"method": "r²SCAN", "program": "dft", "energy_above_hull_meV_per_atom": 32, "magnetic_order": "ferrimagnetic"}, "notes_on_the_results": {"notes": ["The mean plasma frequency is 2.53 eV for the majority spin and 1.33 eV for the minority spin, which add in squares. In these sums the two spins have 0.31 and 0.09 states per eV and atom, with root-mean-square velocities of 3.51 and 3.43 × 10⁵ m/s. With one relaxation time, the current's spin polarisation is 57%, in favour of the majority spin.", "The remaining notes are on the crystal's structure and ground state.", "DFT often gives a metal weak moments that the real one lacks, so this one's may not be real."]}, "run_times": {"this_property": ["r²SCAN single point with band energies, 5 runs (14 atoms, 432 k-points, spin-polarised): from 14 s (bands at 20 k-points) to 66 s (bands at 320 k-points) on 16 vCPUs (AMD EPYC), summing to 3.2 min.", "BoltzTraP2, band interpolation and Boltzmann transport, 3 runs (14 atoms, 15 bands): from 5 s (20 irreducible k-points) to 5 s (104 irreducible k-points) on 4 vCPUs (AMD EPYC), summing to 15 s.", "Together these used 52 vCPU-minutes."]}}